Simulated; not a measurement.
{"formula": "RbLi2YCl6", "space_group": "R-3", "property": "effective masses", "method": {"name": "r²SCAN+rVV10 without spin–orbit coupling or phonons, as the bare bands' conductivity masses, averaged over each edge's carriers at 300 K", "program": "The DFT code and BoltzTraP2 26.3.1"}, "notes": ["A carrier's mass is the harmonic mean over directions.", "The distance to the next band is the least at one k-point, among the states within 0.1 eV of the edge.", "Spin–orbit coupling splits a degenerate valence top, and can make the holes' density-of-states mass lighter.", "Values are capped at 50 mₑ. A heavier mass is only rough, and the interpolation's noise can make it far too light.", "Coordinates of k are in the reciprocal axes of the conventional cell.", "The remaining notes are on the crystal's structure and ground state.", "The gap of a halide in r²SCAN+rVV10 is typically 25 to 35% too narrow, by our tests."], "caution": "Some of these results are doubtful; see the notes after them.", "structure": {"cell": {"a": 6.509, "c": 23.303}, "sites": [["Rb", "3a", 0, 0, 0], ["Li", "6c", 0, 0, 0.1709], ["Y", "3b", 0, 0, 0.5], ["Cl", "18f", -0.0011, 0.3387, 0.5615]], "relaxed_in": "r²SCAN+rVV10", "starting_structure": "a calculated one from the Alexandria database"}, "values": {"electron_mass_mₑ": 3.4, "electron_masses_by_direction_mₑ": {"in the ab plane": 2.4, "along c": 21}, "electron_density_of_states_mass_mₑ": 8.5, "effective_density_of_conduction_states_at_300_K_per_cm3": 6.3e+20, "conduction_bottom_at": "zone-boundary point k = (0, 0.5, 1)", "distance_to_the_next_conduction_band_eV": 0.01, "hole_mass_mₑ": 4.1, "hole_masses_by_direction_mₑ": {"in the ab plane": 2.7, "along c": "over 50"}, "hole_density_of_states_mass_mₑ": 8.7, "effective_density_of_valence_states_at_300_K_per_cm3": 6.4e+20, "valence_top_at": "Γ", "distance_to_the_next_valence_band_eV": 0.0}, "ground_state": {"method": "r²SCAN+rVV10", "program": "dft", "energy_above_hull_meV_per_atom": 34, "magnetic_order": "none"}, "notes_on_the_results": {"notes": ["Holes, whose edge lies at Γ: 2.74 mₑ in the ab plane and 570 along c, with a harmonic mean of 4.10. Their density-of-states mass, with all bands and valleys, is 8.69 mₑ. Two bands meet at the edge, to within 5 meV."], "on_the_method": {"known_error": "We have no test on bands as narrow as its electrons' and holes', whose masses depend strongly on the functional, and whose real carriers often hop as small polarons."}}, "run_times": {"this_property": ["r²SCAN+rVV10 single point with band energies, 2 runs (10 atoms, 36 k-points): 6 s (bands at 1 k-point) and 14 s (bands at 35 k-points) on 4 vCPUs (Intel Xeon).", "r²SCAN+rVV10 single point with band energies, 4 runs (10 atoms, 36 k-points): from 10 s (bands at 320 k-points) to 12 s (bands at 259 k-points) on 16 vCPUs (Intel Xeon), summing to 43 s.", "BoltzTraP2, band interpolation and Boltzmann transport (10 atoms, 11 bands, 525 irreducible k-points): 5 s on 4 vCPUs (AMD EPYC).", "Together these used 13 vCPU-minutes."]}}